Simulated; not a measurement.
{"title": "On LiF(100), AlH(CH₃)₂ hands one H to one Li atom, and leaves with one of the surface's halogen atoms", "sort": "barrier of a ligand exchange", "process": "A model of a step in thermal atomic layer etching. Materials and reagents are varied systematically, so this pair needn't be a known or workable etch.", "equation": "F* + AlH(CH₃)₂ → H* + AlF(CH₃)₂", "notation": "A star marks what is bound to the surface. Each gas is the one written molecule, though some would condense or form dimers, as those of Al and Ga do strongly.", "surface": "LiF(100). The reacting atom is one of the top Li atoms, chosen for its low coordination. It starts with 5 F as neighbours, of which no F is terminal. Only paths that hand the ligand to that atom were searched.", "series": [{"series": "On fluorides and fluorinated surfaces, AlH(CH₃)₂ hands one H to a metal atom, and leaves with one of the surface's halogen atoms", "what_changes": "the surface", "here": "LiF(100)"}, {"series": "On LiF(100), a reagent hands one H to one Li atom, and leaves with one of the surface's halogen atoms", "what_changes": "the reagent", "here": "AlH(CH₃)₂"}, {"series": "On LiF(100), Al(CH₃)₂L hands one L to one Li atom, and leaves with one of the surface's halogen atoms", "what_changes": "the ligand L", "here": "H"}], "method": {"slab": "The slab was cut from the crystal, at r²SCAN+rVV10's lattice, as a stoichiometric and nonpolar one whose ending the learned potential PET-MAD chose. Both its sides were relaxed in r²SCAN+rVV10 before its lowest atoms were held. For this record DFT relaxed all but the 60 held atoms of the slab's 150 (Li₇₅F₇₅), in a periodic cell of 11.58 by 11.58 Å at 118° (1.18 nm²) that is 25 Å high.", "dft": "Plane-wave PAW DFT, with a cutoff of 570 eV (around which the plane waves fade out), the Γ point alone, Gaussian smearing of 0.02 eV and a dipole correction. Each gas is one molecule in a box, at the same cutoff. Structures were converged on r²SCAN+rVV10's own forces, to 0.03 eV/Å unless a doubt says otherwise, by our optimiser, in which a learned potential only chooses the next point. Each energy is then a single point with a search for lower electronic states, magnetic ones included. The values in HSE06-D3(BJ), rev-vdW-DF2, RPBE and ωB97M-V are such single points on r²SCAN+rVV10's structures, and not those methods' own minima or saddles. RPBE has no dispersion term, so can put a state that dispersion binds, as it does a large adsorbed molecule, far too high.", "search": "Paths were searched with the potential PET-MAD (PET-MAD-S 1.6, learned from r²SCAN without spin), with D3(BJ) added. From 16 choices of reacting atoms it relaxed 200 poses with the bonds half made, tried to climb from 28 of them to saddles, and drove the bonds from 20 other starts, and found 21 paths, repeats included. The choices were of these sorts: Al goes to a bridging F of the same Li atom; Al goes to a bridging F that isn't bonded to that Li atom. 2 of the lowest paths were then tried in DFT. The record gives one that runs downhill from the gas if there is one, and otherwise the lowest, preferring those without side reactions. A lower path, or another reaction altogether, may exist. Any barrier between the gas and the path's start wasn't searched for in DFT. Where a path's products lie above its saddle, it was ranked mostly by their energy in the potential. The potential also searched for deeper bound states, from about 30 starts in which the ligand had already passed. By the potential, none was deep enough for its rise to the products to exceed the path's largest.", "warnings": "The optimiser's points go through the program's interface for dynamics, which can warn of a trajectory's energy whenever the search jumps to an unrelated structure. A real change of electronic state at a given structure shows against its single point, and is then listed as a doubt."}, "known_errors": ["This sort missed our check against the temperatures at which chlorosilanes begin to exchange Cl for F on fluoride powders, which tests only an order. Over 14 cases, the path's highest point over the free reagent in r²SCAN+rVV10 put 16 of 22 like pairs (73%) in the measured order, where the mark was 75% and chance gives 50%. No other reagent or sort of surface was tested. Si(CH₃)₄, which doesn't react, lay above SiCl₄ on 5 of the 5 fluorides that have both values, where the mark was 5 of 6. No single step's measured barrier was found.", "A search with twice the effort and another seed led DFT to a highest saddle or a product over 0.1 eV lower in 8 of 28 repeated cases (by up to 1.19 eV), and to another sort of outcome in 3. On bare oxides alone, it found a lower one in 4 of 7. A finer k-mesh changed 14 cases' energies by 0.003 eV on average (0.4% of their mean size), and by at most 0.01.", "Molecules and crystals passed our check of the changes between like cases, against measured or tabulated enthalpies, which include the vibrations that these energies lack. r²SCAN+rVV10's mean errors, with their shares of the enthalpies' mean size, were 0.17 eV (5%) for 19 sublimations of halides, 0.10 eV (9%) for 13 gaseous dimers and adducts, 0.31 eV (33%) for 9 gas reactions that each exchange two to four F for Cl (half of it from InF₃ alone) and 0.33 eV (35%) for 4 reactions that form gaseous acetylacetonates. In the first two groups its values mostly lie above the enthalpies. On r²SCAN+rVV10's structures the four shares were 4, 8, 50 and 52% in HSE06-D3(BJ); 11, 10, 39 and 46% in rev-vdW-DF2; 43, 42, 41 and 53% in RPBE; 4, 5, 35 and 24% in ωB97M-V.", "Energies are electronic ones, extrapolated to no smearing, with no zero-point, thermal or entropy terms and no spin–orbit coupling. They hold for this slab and coverage, and the slab's size wasn't varied for this case."], "doubts": ["Some of these results are doubtful; see the notes after them."], "reacting_bonds": {"site_and_mechanism": "Al goes to a bridging F that isn't bonded to that Li atom", "bonds_to_form": ["H152–Li52", "Al151–F121"], "bonds_to_break": ["Al151–H152"], "bonds_free_to_break_or_stay": ["F121–Li46", "F121–Li47", "F121–Li48", "F121–Li49", "F121–Li53"]}, "outcome": "No saddle was found. The atoms were dragged into the product's bonding, and fell out of it when they were let go. So as far as it was followed, the step needs only the rise to the products apart. The rest of the way to the gas wasn't calculated.", "values": [{"quantity": "rise with no saddle", "definition": "The energy of the products apart less that of the path's start. r²SCAN+rVV10 found no saddle on the way. The other methods didn't test for one.", "eV": {"r²SCAN+rVV10": 2.07, "HSE06-D3(BJ)": 2.18, "rev-vdW-DF2": 1.77, "RPBE": 1.04, "ωB97M-V": 1.93}, "agreement": "The slab's 4 methods with dispersion span 0.41 eV, or 20% of r²SCAN+rVV10's value."}, {"quantity": "adsorption energy", "definition": "The energy of the path's start less that of the reactants apart. It's negative where the gas binds. That state is a chemically bound adduct, with Al151–F121 formed. Only places near the reacting sites were searched.", "eV": {"r²SCAN+rVV10": -1.36, "HSE06-D3(BJ)": -1.52, "rev-vdW-DF2": -1.1, "RPBE": -0.44, "ωB97M-V": -1.28}, "agreement": "The slab's 4 methods with dispersion agree on the sign, and span 0.42 eV, or 31% of r²SCAN+rVV10's value. RPBE, without dispersion, has the same sign as r²SCAN+rVV10."}, {"quantity": "reaction energy", "definition": "The energy of the products apart less that of the reactants apart. It's negative where the step releases energy. The surface after was relaxed from this path's end, and may not be in its lowest form.", "eV": {"r²SCAN+rVV10": 0.71, "HSE06-D3(BJ)": 0.66, "rev-vdW-DF2": 0.67, "RPBE": 0.59, "ωB97M-V": 0.66}, "agreement": "The slab's 4 methods with dispersion agree on the sign, and span 0.05 eV, or 7% of r²SCAN+rVV10's value. RPBE, without dispersion, has the same sign as r²SCAN+rVV10."}], "notes": ["Once the gas had left, the ligand moved to another atom, from Li52 to Li46, Li47, Li48, Li49 and Li53."], "states": {"about": "All of these are r²SCAN+rVV10's, unless a key names another method. An atom's number is its place in the cell, and a bonded neighbour is any atom within about 1.3 times the sum of the covalent radii, which at a saddle can be a mere contact. Energies count from the surface before the step, with any arriving gas far away. Stiff vibrations are the harmonic ones above 1300 cm⁻¹, of the atoms around the reacting bonds alone. A slab's gap and edges are those of the whole thin slab at its k-points, surface states and underside included, so they aren't the material's own. Where a molecule has no bound empty level, its LUMO is a state of its box. The dipole is the whole cell's, and is positive where its positive end is on top.", "in_order": [{"state": "the surface before the step", "is": "a minimum", "lengths_Å": {"F121–Li46": 1.99, "F121–Li47": 1.98, "F121–Li48": 2.0, "F121–Li49": 1.99, "F121–Li53": 1.99}, "bonded_neighbours_Å": {"Li46": "F107 1.95, F124 1.98, F130 1.99, F121 1.99, F135 1.99", "Li47": "F106 1.95, F121 1.98, F130 1.99, F132 1.99, F127 1.99", "Li48": "F108 1.99, F109 1.99, F107 1.99, F106 1.99, F76 2.00, F121 2.00", "Li49": "F108 1.95, F127 1.99, F134 1.99, F121 1.99, F126 1.99", "Li52": "F110 1.95, F129 1.99, F124 1.99, F122 1.99, F123 1.99", "Li53": "F109 1.95, F124 1.99, F126 1.99, F121 1.99, F123 1.99", "F121": "Li47 1.98, Li49 1.99, Li46 1.99, Li53 1.99, Li48 2.00"}, "bader_charges_e": {"Li46": 0.92, "Li47": 0.92, "Li48": 0.91, "Li49": 0.92, "Li52": 0.92, "Li53": 0.92, "F121": -0.91}, "gap_eV": {"r²SCAN+rVV10": 7.77, "HSE06-D3(BJ)": 8.75}, "band_edges_from_the_vacuum_eV": {"r²SCAN+rVV10": {"highest_filled": -8.18, "lowest_empty": -0.41}, "HSE06-D3(BJ)": {"highest_filled": -9.27, "lowest_empty": -0.53}}, "dipole_e_Å": -0.02}, {"state": "the arriving gas", "is": "a molecule of AlC₂H₇", "lengths_Å": {"Al151–H152": 1.59}, "stiff_vibrations_per_cm": [1898], "bonded_neighbours_Å": {"Al151": "H152 1.59, C157 1.95, C153 1.95", "H152": "Al151 1.59"}, "bader_charges_e": {"Al151": 2.32, "H152": -0.77}, "homo_lumo_gap_eV": {"r²SCAN+rVV10": 5.52, "HSE06-D3(BJ)": 6.16}}, {"state": "the path's start", "is": "a minimum", "energy_eV": -1.36, "lengths_Å": {"H152–Li52": 3.54, "Al151–F121": 1.86, "Al151–H152": 1.62, "F121–Li46": 2.13, "F121–Li47": 2.09, "F121–Li48": 2.41, "F121–Li49": 2.13, "F121–Li53": 2.21}, "stiff_vibrations_per_cm": [1790], "bonded_neighbours_Å": {"Li46": "F135 1.90, F107 1.97, F130 1.99, F124 1.99, F121 2.13", "Li47": "F132 1.90, F106 1.94, F130 1.98, F127 1.98, F121 2.09", "Li48": "F76 1.92, F109 1.96, F108 1.96, F107 1.96, F106 1.98, F121 2.41", "Li49": "F134 1.90, F108 1.98, F127 1.98, F126 2.00, F121 2.13", "Li52": "F110 1.97, F122 1.98, F129 1.98, F123 2.00, F124 2.01", "Li53": "F123 1.87, F124 2.01, F126 2.02, F109 2.05, F121 2.21, H152 2.00", "F121": "Al151 1.86, Li47 2.09, Li46 2.13, Li49 2.13, Li53 2.21, Li48 2.41", "Al151": "H152 1.62, F121 1.86, C157 1.97, C153 1.97", "H152": "Al151 1.62, Li53 2.00"}, "bader_charges_e": {"Li46": 0.91, "Li47": 0.91, "Li48": 0.91, "Li49": 0.91, "Li52": 0.92, "Li53": 0.91, "F121": -0.94, "Al151": 2.4, "H152": -0.79, "sum over the atoms from the gas": 0.02}, "gap_eV": {"r²SCAN+rVV10": 5.39, "HSE06-D3(BJ)": 5.89}, "dipole_e_Å": -0.42, "other_bonds_since_the_reactants": "Li53–H152 formed"}, {"state": "the path's end", "is": "no minimum, but the point to which the atoms were dragged", "energy_eV": -0.29, "lengths_Å": {"H152–Li52": 1.96, "Al151–F121": 1.82, "Al151–H152": 2.06, "F121–Li46": 2.19, "F121–Li47": 2.33, "F121–Li48": 2.67, "F121–Li49": 2.23, "F121–Li53": 2.15}, "other_bonds_since_the_reactants": "Li53–H152 formed, and Li52–F110 parted"}, {"state": "the surface after the step", "is": "a minimum", "lengths_Å": {"H152–Li52": 4.45}, "bonded_neighbours_Å": {"Li46": "F107 1.96, F135 1.96, F130 2.00, F124 2.00, H152 2.02", "Li47": "F132 1.96, F106 1.96, F127 2.00, F130 2.00, H152 2.02", "Li48": "F109 1.99, F106 1.99, F107 1.99, F108 1.99, F76 1.99, H152 2.09", "Li49": "F108 1.96, F134 1.96, F126 2.00, F127 2.00, H152 2.02", "Li52": "F110 1.95, F124 1.98, F129 1.98, F122 1.99, F123 1.99", "Li53": "F123 1.96, F109 1.96, F124 2.00, F126 2.00, H152 2.02", "H152": "Li47 2.02, Li53 2.02, Li49 2.02, Li46 2.02, Li48 2.09"}, "bader_charges_e": {"Li46": 0.91, "Li47": 0.91, "Li48": 0.91, "Li49": 0.91, "Li52": 0.92, "Li53": 0.91, "H152": -0.84}, "gap_eV": {"r²SCAN+rVV10": 5.22, "HSE06-D3(BJ)": 5.7}, "band_edges_from_the_vacuum_eV": {"r²SCAN+rVV10": {"highest_filled": -5.68, "lowest_empty": -0.46}, "HSE06-D3(BJ)": {"highest_filled": -6.27, "lowest_empty": -0.56}}, "dipole_e_Å": -0.05, "other_bonds_since_the_reactants": "Li46–H152, Li47–H152, Li48–H152, Li49–H152 and Li53–H152 formed"}, {"state": "the leaving gas", "is": "a molecule of AlC₂H₆F", "lengths_Å": {"Al151–F121": 1.66}, "bonded_neighbours_Å": {"F121": "Al151 1.66", "Al151": "F121 1.66, C153 1.94, C157 1.94"}, "bader_charges_e": {"F121": -0.89, "Al151": 2.41}, "homo_lumo_gap_eV": {"r²SCAN+rVV10": 6.15, "HSE06-D3(BJ)": 6.7}}]}, "structures": {"about": "Positions in Å of the reacting groups and the atoms that hold them, with the vacuum along +z. The minima and saddles are r²SCAN+rVV10's. The slab is periodic in its plane, so two bonded atoms may be printed a cell apart.", "the path's start": "Li46 9.27 3.84 13.98; Li47 9.97 0.97 13.93; Li48 8.16 2.05 11.91; Li49 7.11 0.23 13.99; Li52 5.79 5.81 13.94; Li53 6.32 3.16 14.06; F76 8.18 2.05 9.99; F106 9.86 1.04 12.00; F107 9.19 3.72 12.01; F108 7.17 0.36 12.01; F109 6.49 3.06 12.02; F110 5.79 5.79 11.97; F121 8.21 2.03 14.32; F122 6.81 7.50 13.98; F123 4.72 4.12 13.95; F124 7.51 4.78 13.96; F126 5.45 1.35 13.97; F127 8.87 -0.68 13.96; F129 4.09 6.82 13.98; F130 10.91 2.71 13.96; F132 11.60 -0.01 13.98; F134 6.12 -1.39 13.97; F135 10.24 5.47 13.98; Al151 7.90 2.21 16.14; H152 6.52 3.05 16.04; C153 7.69 0.35 16.76; H154 6.88 -0.22 16.29; H155 8.60 -0.25 16.68; H156 7.43 0.37 17.83; C157 9.45 3.24 16.78; H158 9.59 4.22 16.30; H159 9.32 3.46 17.84; H160 10.40 2.70 16.69", "the surface after the step": "Li46 9.22 3.78 13.94; Li47 9.91 1.01 13.94; Li48 8.18 2.04 11.98; Li49 7.14 0.31 13.95; Li52 5.79 5.80 13.93; Li53 6.45 3.08 13.94; F76 8.18 2.04 10.00; F106 9.88 1.02 11.99; F107 9.20 3.75 11.99; F108 7.16 0.34 11.99; F109 6.48 3.07 11.99; F110 5.79 5.79 11.98; F122 6.81 7.50 13.99; F123 4.77 4.09 13.99; F124 7.49 4.78 13.99; F126 5.44 1.36 13.99; F127 8.86 -0.70 13.99; F129 4.09 6.81 13.99; F130 10.92 2.73 13.99; F132 11.59 0.00 13.99; F134 6.13 -1.37 13.99; F135 10.23 5.46 13.99; H152 8.18 2.04 14.08"}, "notes_on_the_results": {"doubts": ["The path was followed only to where the leaving halogen is still bonded to the surface, so a saddle may follow, and the rise may be larger."]}, "run_times": ["search for a molecule's low forms with the learned potential OrbMol-v2, 2 runs (10 atoms): 14 to 18 s each on 8 vCPUs (AMD EPYC, Intel Xeon).", "search for the step's paths with the learned potential PET-MAD and D3(BJ) (160 atoms): 5,030 s on 16 vCPUs (AMD EPYC).", "r²SCAN+rVV10 relaxation, with the learned potential PET-MAD choosing the steps, 7 runs (150 to 160 atoms): 24 to 362 s each on 16 vCPUs (AMD EPYC, Intel Xeon).", "r²SCAN+rVV10 single point, with a search for lower electronic states, 9 runs (150 to 160 atoms): 33 to 125 s each on 16 vCPUs (AMD EPYC, Intel Xeon, Intel Xeon 6975P-C).", "r²SCAN+rVV10 relaxation of a molecule in the DFT code, with the learned potential PET-MAD choosing the steps, 3 runs (10 atoms): 21 to 28 s each on 8 vCPUs (AMD EPYC, Intel Xeon).", "r²SCAN+rVV10 single point of a molecule in the DFT code, with a search for lower electronic states, 5 runs (10 atoms): 26 to 62 s each on 8 vCPUs (AMD EPYC, Intel Xeon).", "r²SCAN+rVV10 search for saddles and their ends in the DFT code, with the learned potential PET-MAD choosing the steps (160 atoms): 2,006 s on 16 vCPUs (Intel Xeon).", "rev-vdW-DF2 single point of a molecule in the DFT code, with a search for lower electronic states, 4 runs (10 atoms): 22 to 37 s each on 8 vCPUs (AMD EPYC).", "RPBE single point of a molecule in the DFT code, with a search for lower electronic states, 4 runs (10 atoms): 12 to 24 s each on 8 vCPUs (AMD EPYC).", "HSE06-D3(BJ) single point of a molecule in the DFT code, with a search for lower electronic states, 4 runs (10 atoms): 26 to 53 s each on 8 vCPUs (AMD EPYC).", "ωB97M-V single point of a molecule in the DFT code, with a search for lower electronic states, 3 runs (10 atoms): 65 to 128 s each on 8 vCPUs (AMD EPYC).", "rev-vdW-DF2 single point, with a search for lower electronic states, 3 runs (150 atoms): 28 to 138 s each on 16 vCPUs (AMD EPYC, Intel Xeon).", "RPBE single point, with a search for lower electronic states, 3 runs (150 atoms): 17 to 44 s each on 16 vCPUs (AMD EPYC, Intel Xeon).", "HSE06-D3(BJ) single point, with a search for lower electronic states, 2 runs (150 atoms): 13 to 15 s each on one H100.", "ωB97M-V single point, with a search for lower electronic states, 2 runs (150 atoms): 19 to 24 s each on one H100.", "rev-vdW-DF2 single points on 2 structures in the DFT code, with a search for lower electronic states (160 atoms): 100 s on 16 vCPUs (Intel Xeon).", "RPBE single points on 2 structures in the DFT code, with a search for lower electronic states (160 atoms): 74 s on 16 vCPUs (Intel Xeon).", "HSE06-D3(BJ) single points on 2 structures in the DFT code, with a search for lower electronic states (160 atoms): 27 s on one H100.", "ωB97M-V single points on 2 structures in the DFT code, with a search for lower electronic states (160 atoms): 43 s on one H100.", "r²SCAN+rVV10 force constants by finite differences in the DFT code, 3 runs (150 to 160 atoms): 439 to 624 s each on 16 vCPUs (Intel Xeon).", "r²SCAN+rVV10 force constants by finite differences in the DFT code, 2 runs (10 atoms): 57 to 191 s each on 8 vCPUs (AMD EPYC, Intel Xeon).", "search for bound states with the learned potential PET-MAD and D3(BJ) (160 atoms): 446 s on 16 vCPUs (AMD EPYC).", "HSE06-D3(BJ) single point, with a search for lower electronic states (150 atoms): 21 s on one H200.", "ωB97M-V single point, with a search for lower electronic states (150 atoms): 25 s on one H200.", "search for low forms with the learned potential PET-MAD and D3(BJ) (150 atoms): 1,487 s on 16 vCPUs (AMD EPYC).", "r²SCAN+rVV10 relaxation of a molecule in the DFT code, with the learned potential OrbMol-v2 choosing the steps, 2 runs (10 atoms): 28 to 42 s each on 16 vCPUs (AMD EPYC).", "a run of the DFT code that needed more memory (10 atoms): 49 s on 8 vCPUs (AMD EPYC).", "ωB97M-V single point of a molecule in the DFT code, with a search for lower electronic states (10 atoms): 19 s on one H200."]}